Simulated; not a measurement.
{"what": "The least recoil energy that knocks HfCl₄ off a surface, as in sputtering and in the ion step of plasma atomic layer etching", "surface": "a rearranged form of bare monoclinic HfO₂(001), then modified (O replaced by 2 Cl: 6 in the cell, or 5.7 per nm²)", "kick": "It's given to the group HfCl₄, led by its Hf, with ligands that it shared with its neighbours, along the outward normal. All its atoms get the same velocity, whereas a real collision usually hits one. Of a recoil of the Hf alone, only 56% would be the motion of the group as a whole, so its threshold could be quite different.", "series": "Other records change the material, its ending, the modifier, its coverage, the kicked atoms or the angle.", "method": "Born–Oppenheimer molecular dynamics in plane-wave PAW DFT, with r²SCAN in VASP, a cutoff of 400 eV and no dipole correction. It has Γ alone, Gaussian smearing of 0.08 eV, whose free energy it follows, and the PAW files Cl, Hf_pv and O.", "search": "The kicked atoms are given one common velocity, and the rest start still, at 0 K. Velocity Verlet moves them on VASP's forces, with no thermostat and a time step that keeps each move under about 0.1 Å. As bonds stretch, the electrons are solved again from spin-polarised starts, and a lower state is taken. A trial near the threshold then goes back to about where that state became the lower. The energy that it still gains is added to the outward motion of the kicked atoms and their ligands. A trial ends once the leading atom has turned back, or has come clear, with whatever it carries, by 2.5 Å more than the covalent radii's sum and at least 4 Å, or by 0.8 Å less once it's over the whole slab and pulled by under 0.2 eV/Å. One that does neither in 1.6 ps or 700 steps, or that nears the slab's next image, counts as not leaving. One that is clear counts as leaving if it has energy to spare. That is its kinetic energy along the normal, less the binding that remains and the numerical drift of the total energy, of which a hot molecule, or one with atoms that weren't kicked, is charged only its rise's share. The binding comes from the slab and the fragment calculated apart, each neutral and as it stands. Kicks are tried until one that takes it off and one that doesn't lie within 6%. That assumes that a stronger kick never does less, which can fail where the atom runs into others or can take them with it. Where that seemed likely, a weaker kick was tried too.", "limits": "This is one site and one direction, and counts only the first flight. What leaves is taken to be neutral, and the electrons stay in their lowest state that was found. Their total spin is free to change, which a real flight may be too quick for, and would then cost more. There are no vibrations, which would spread the threshold, and no spin–orbit coupling, which would lower it for a heavy open-shell atom. It isn't the ion energy at which sputtering begins, since an ion passes on only part of its energy, and that has to be turned outwards.", "check_against_measurements": "Three thresholds in r²SCAN were checked against electron-beam damage. A threshold's largest part is the energy to free an atom, which was checked by 24 elements' cohesive energies, without zero-point or spin–orbit terms. In r²SCAN those are a mean of 0.36 eV (6%) off, and the differences between elements 0.51 eV (25%), of which 94% have the right sign. The three thresholds meet the marks that were set beforehand, and those differences miss theirs, of 20%. Neither check has a surface of this sort, so it's unchecked.", "slab": "Hf₃₂Cl₁₂O₅₈, over 106 Å². The slab was cut from the bulk crystal, with 4 trilayers, of which the lowest is held. Its back is bare and relaxed. All that, and any count in its name, describes the surface as it was first made. A further search with nothing added, on learned potentials and then in DFT, found a rearranged form, which is the start here. Its energy against the first, in eV a cell, is -0.35 in r²SCAN+rVV10, -0.07 in RPBE and -0.15 in rev-vdW-DF2. Back bonds broken: 2 Hf–O. New ones: 2 Hf–O. A real surface needn't have this form. The modified layer is the lowest, in r²SCAN+rVV10 in our DFT code, of those that learned potentials proposed after 13,010 trial structures. A plasma leaves a layer that is less ordered, and often thicker. Its lattice is r²SCAN+rVV10's, from our DFT code. Its free atoms were relaxed in r²SCAN in VASP, to a largest force of 0.04 eV/Å.", "threshold_in_r²SCAN": {"eV": 6.54, "between_eV": [6.363, 6.713], "found": "as the middle of those two kicks, to within 2.7%", "the_Hf_leaves_just_above_it_as": "HfCl₄", "ratio_to_the_frozen_removal_energy": 0.76}, "the_kicked_atoms": {"about": "In r²SCAN, before the kick. Bonds are judged by distance, up to 1.25 times the covalent radii's sum, but none is counted between a compound's cations, and only one for an H on a non-metal. Bader's charges scatter by about 0.1 e between like atoms.", "kicked_mass_Da": 320.3, "depth_of_the_Hf_under_the_highest_atom_Å": 2.26, "bonds_to_the_rest_Å": {"Hf–O": [1.92, 2.15], "Cl–Hf": [2.57, 2.59, 2.7]}, "bonds_within_the_group_Å": {"Hf–Cl": [2.33, 2.51, 2.51, 2.55]}, "Bader_charges_e": {"the_kicked_Hf": 2.47, "the_whole_group": -0.12, "mean_of_the_atoms_that_hold_it": {"Hf": 2.56, "O": -1.25}}, "the_slab's_gap_on_these_k_points_eV": 4.28}, "frozen_removal_energy": {"about": "The energy to take the kicked atoms far away with every atom frozen, theirs and the slab's, as single points on the r²SCAN structure. The slab and the free atoms are each neutral, and each the lowest that a few starting spins led to. The other methods start from r²SCAN's electronic states, and only rVV10 has long-range dispersion. Nothing relaxes, so it's more than a desorption energy.", "eV": {"r²SCAN": 8.6, "r²SCAN+rVV10": 9.34, "PBEsol": 8.26, "RPBE": 6.07, "HSE06": 8.29}, "the_methods": "agree that it costs energy", "spread_eV": 3.27, "spread_%_of_r²SCAN's": 38.0, "moments_in_r²SCAN_μB": {"free HfCl₄": 0, "the slab that is left": 0.0}}, "trials_in_r²SCAN": [{"kick_eV": 6.031, "outcome": "the Hf turned back", "after_fs": 269, "steps_calculated": 91, "highest_rise_of_the_group's_centre_Å": 1.77, "drift_of_the_total_energy_%_of_the_kick": 2.8}, {"kick_eV": 6.363, "outcome": "the Hf turned back", "after_fs": 305, "steps_calculated": 103, "highest_rise_of_the_group's_centre_Å": 1.96, "drift_of_the_total_energy_%_of_the_kick": 3.0}, {"kick_eV": 6.713, "outcome": "HfCl₄ leaves", "after_fs": 1079, "steps_calculated": 361, "highest_rise_of_the_group's_centre_Å": 5.1, "binding_that_remains_eV": 0.03, "spare_eV": 0.39, "drift_of_the_total_energy_%_of_the_kick": 13.2}, {"kick_eV": 7.082, "outcome": "HfCl₄ leaves", "after_fs": 695, "steps_calculated": 233, "highest_rise_of_the_group's_centre_Å": 4.57, "binding_that_remains_eV": 0.03, "spare_eV": 0.19, "drift_of_the_total_energy_%_of_the_kick": 7.8}, {"kick_eV": 7.471, "outcome": "HfCl₄ leaves", "after_fs": 482, "steps_calculated": 162, "highest_rise_of_the_group's_centre_Å": 4.34, "binding_that_remains_eV": 0.03, "spare_eV": 0.64, "drift_of_the_total_energy_%_of_the_kick": 3.8}, {"kick_eV": 12.34, "outcome": "HfCl₄ leaves", "after_fs": 233, "steps_calculated": 79, "highest_rise_of_the_group's_centre_Å": 4.55, "kinetic_energy_along_the_normal_eV": 5.24, "binding_that_remains_eV": 0.02, "spare_eV": 5.12, "drift_of_the_total_energy_%_of_the_kick": 1.4}], "the_slowest_flight_that_left": {"about": "In r²SCAN, after the kick of 6.713 eV. The rise, the kinetic energy and the pull are along the normal, for the centre of mass of the kicked atoms with any ligands that hung on them, less any that have broken away. Their moment is that within the PAW spheres, which hold only part of it.", "columns": ["fs", "rise_Å", "kinetic_energy_eV", "the_cell's_potential_energy_eV", "pull_back_eV_per_Å", "moment_μB"], "rows": [[29.04, 0.55, 4.71, 1.71, 4.98, 0.0], [62.04, 1.03, 2.58, 3.12, 3.49, 0.0], [110.04, 1.52, 1.21, 4.31, 2.39, 0.0], [188.04, 2.01, 0.33, 5.14, 1.17, 0.0], [566.03, 2.51, 0.05, 4.42, -1.05, 0.0], [707.02, 3.0, 0.36, 4.55, -0.31, 0.0], [806.02, 3.51, 0.5, 4.38, -0.14, 0.0], [893.02, 4.01, 4.71, -0.07, 0.0], [980.01, 4.52, 0.58, 4.24, 0.01, 0.0], [1064.01, 5.01, 0.57, 4.64, 0.02, 0.0]], "hardest_pull_eV_per_Å": 4.98, "at_a_rise_of_Å": 0.55, "as_HfCl₄_comes_clear": {"angle_from_the_normal_deg": 13, "kinetic_energy_of_its_sideways_motion_eV": 0.03, "kinetic_energy_of_its_rotation_and_vibration_eV": 0.33, "kinetic_energy_of_the_slab_eV": 1.69, "largest_move_of_an_atom_of_the_slab_Å": 2.47}}, "tests_of_the_method": {"The frozen removal energy in r²SCAN on a shifted 2×2 mesh": {"eV": 8.61, "difference_eV": 0.01, "difference_%": 0.1}}, "structure": {"about": "In Å, with atoms counted from 0.", "cell": [[10.179, 0.0, 0.0], [0.0, 10.368, 0.0], [0.0, 0.0, 27.5]], "symbols": ["O", "O", "O", "O", "O", "O", "O", "O", "Hf", "Hf", "Hf", "Hf", "Hf", "Hf", "Hf", "Hf", "O", "O", "O", "O", "O", "O", "O", "O", "O", "O", "O", "O", "O", "O", "O", "O", "Hf", "Hf", "Hf", "Hf", "Hf", "Hf", "Hf", "Hf", "O", "O", "O", "O", "O", "O", "O", "O", "O", "O", "O", "O", "O", "O", "O", "O", "Hf", "Hf", "Hf", "Hf", "Hf", "Hf", "Hf", "Hf", "O", "O", "O", "O", "O", "O", "O", "O", "O", "O", "O", "O", "O", "O", "Hf", "Hf", "Hf", "Hf", "Hf", "Hf", "Hf", "Hf", "O", "O", "O", "O", "Cl", "Cl", "Cl", "Cl", "Cl", "Cl", "Cl", "Cl", "Cl", "Cl", "Cl", "Cl"], "positions": [[4.043, 3.686, 2.0], [4.043, 8.87, 2.0], [9.132, 3.686, 2.0], [9.132, 8.87, 2.0], [1.29, 1.035, 2.263], [1.29, 6.219, 2.263], [6.38, 1.035, 2.263], [6.38, 6.219, 2.263], [2.806, 4.949, 2.895], [2.806, 10.134, 2.895], [7.896, 4.949, 2.895], [7.896, 10.134, 2.895], [0.106, 2.399, 3.099], [0.106, 7.583, 3.099], [5.196, 2.399, 3.099], [5.196, 7.583, 3.099], [1.55, 3.67, 3.667], [1.55, 8.854, 3.667], [6.64, 3.67, 3.667], [6.64, 8.854, 3.667], [3.633, 1.3, 3.998], [3.633, 6.484, 3.998], [8.723, 1.3, 3.998], [8.723, 6.484, 3.998], [3.918, 3.975, 4.586], [3.916, 9.164, 4.567], [9.013, 3.98, 4.566], [9.024, 9.165, 4.569], [0.887, 1.582, 4.978], [0.859, 6.782, 5.004], [5.947, 1.615, 4.997], [5.953, 6.789, 5.008], [2.478, 2.799, 5.454], [2.474, 7.984, 5.45], [7.571, 2.797, 5.445], [7.58, 7.984, 5.438], [4.754, 0.219, 5.812], [4.774, 5.396, 5.844], [9.875, 0.217, 5.833], [9.833, 5.396, 5.815], [1.224, 4.157, 6.288], [1.224, 9.319, 6.34], [6.356, 4.164, 6.289], [6.356, 9.392, 6.218], [3.17, 1.275, 6.774], [3.163, 6.45, 6.716], [8.28, 1.272, 6.73], [8.288, 6.452, 6.707], [3.577, 3.79, 7.132], [3.568, 8.983, 7.094], [8.721, 3.808, 7.114], [8.695, 8.974, 7.108], [0.474, 1.037, 7.65], [0.454, 6.172, 7.732], [5.517, 0.946, 7.66], [5.487, 6.095, 7.71], [2.066, 4.931, 8.045], [2.088, 10.133, 8.127], [7.195, 4.93, 8.1], [7.168, 10.129, 8.028], [4.255, 2.324, 8.472], [4.267, 7.579, 8.447], [9.363, 2.378, 8.476], [9.402, 7.577, 8.454], [0.794, 3.606, 9.004], [0.662, 9.04, 9.042], [5.85, 3.565, 8.912], [5.989, 8.662, 8.758], [2.669, 1.343, 9.485], [2.79, 6.387, 9.322], [7.795, 1.279, 9.332], [7.786, 6.538, 9.244], [3.265, 3.856, 9.706], [3.478, 9.262, 9.609], [8.228, 3.799, 9.651], [8.3, 9.103, 9.643], [5.129, 1.509, 10.259], [0.078, 1.43, 10.364], [1.612, 2.778, 10.65], [6.982, 9.752, 13.216], [6.812, 2.647, 10.441], [6.787, 7.859, 10.466], [4.105, 0.017, 11.106], [3.639, 5.488, 10.888], [9.884, -0.511, 10.761], [11.492, 5.059, 13.498], [1.903, 4.662, 11.619], [5.04, 6.888, 10.357], [5.927, -0.845, 11.36], [8.648, 9.792, 12.257], [5.643, 4.421, 11.934], [7.562, 9.727, 15.477], [10.072, 3.172, 12.87], [9.987, -3.247, 11.009], [3.189, 2.057, 12.459], [6.989, 7.253, 12.954], [11.915, -0.742, 12.138], [10.035, 6.574, 14.448], [13.416, 6.677, 13.111], [4.49, 9.893, 13.729], [7.017, 12.245, 12.905], [2.395, 4.043, 15.25]], "held_atoms": [0, 1, 2, 3, 4, 5, 6, 7, 8, 9, 10, 11, 12, 13, 14, 15, 16, 17, 18, 19, 20, 21, 22, 23], "kicked_atoms": [79, 91, 100, 95, 99], "direction_of_the_kick": [0, 0, 1], "moves_of_over_0.2_Å_by_the_end_of_the_trial_at_6.713_eV": {"Hf 32": [0.11, -0.16, 0.06], "Hf 35": [0.09, -0.21, 0.04], "Hf 36": [0.14, -0.19, -0.04], "Hf 37": [0.13, -0.09, 0.13], "Hf 39": [0.18, -0.11, 0.1], "O 40": [0.18, -0.09, 0.15], "O 42": [0.16, 0.04, 0.13], "O 48": [0.2, 0.03, 0.13], "O 50": [0.18, 0.04, 0.13], "O 54": [0.22, 0.03, -0.07], "Hf 58": [0.22, 0.05, 0.18], "Hf 60": [0.31, 0.04, -0.03], "Hf 62": [0.25, 0.11, 0.09], "O 64": [0.22, 0.02, 0.18], "O 65": [0.08, -0.17, -0.1], "O 66": [0.22, 0.09, 0.13], "O 69": [0.13, -0.16, 0.15], "O 70": [0.26, -0.03, -0.05], "O 71": [0.23, -0.01, 0.25], "O 72": [0.2, -0.2, 0.06], "O 73": [-0.16, -0.22, -0.07], "O 75": [-0.07, 0.06, 0.19], "O 76": [0.17, -0.1, -0.01], "O 77": [0.18, 0.17, 0.05], "Hf 78": [0.34, -0.16, 0.0], "Hf 79": [1.82, 0.71, 5.34], "Hf 80": [0.2, -0.12, 0.13], "Hf 81": [-0.12, 0.12, 0.24], "Hf 82": [-0.09, -0.04, -0.31], "Hf 83": [0.3, -0.19, 0.11], "Hf 84": [-0.74, 0.68, 0.28], "Hf 85": [0.33, -0.12, 0.24], "O 86": [0.3, -0.37, 0.32], "O 87": [0.18, -0.28, -0.01], "O 88": [-0.42, -0.17, 0.11], "O 89": [-0.64, 1.98, -0.36], "Cl 90": [-0.04, -0.4, 0.44], "Cl 91": [0.81, 1.18, 0.85], "Cl 92": [-0.29, 0.68, 1.05], "Cl 93": [-1.8, 0.66, 1.55], "Cl 94": [-0.01, -0.7, 0.2], "Cl 95": [0.32, 1.69, 6.47], "Cl 96": [-0.88, -0.16, -0.01], "Cl 97": [0.83, 0.31, 0.2], "Cl 98": [0.1, 0.16, -0.19], "Cl 99": [6.57, -0.08, 5.2], "Cl 100": [1.25, 0.19, 6.67], "Cl 101": [0.62, -0.01, 0.07]}}, "run_times": ["r²SCAN relaxation in VASP (102 atoms): 654 s on 32 vCPUs (AMD EPYC).", "single point in VASP (r²SCAN), 8 runs (97 to 102 atoms): 88 to 521 s each on 32 vCPUs (AMD EPYC, Intel Xeon).", "single points of a free atom or molecule in VASP, in several spin states (r²SCAN), 5 runs (5 atoms): 134 to 286 s each on 16 vCPUs (AMD EPYC, Intel Xeon).", "a leg of a r²SCAN trajectory in VASP, 15 runs (102 atoms): 404 to 4,857 s each on 32 vCPUs (AMD EPYC, Intel Xeon).", "single points in VASP (r²SCAN, r²SCAN+rVV10, PBEsol, RPBE), 2 runs (97 to 102 atoms): 175 to 209 s each on 32 vCPUs (AMD EPYC).", "single points of a free atom or molecule in VASP, in several spin states (r²SCAN, r²SCAN+rVV10, PBEsol, RPBE) (5 atoms): 387 s on 16 vCPUs (Intel Xeon).", "r²SCAN single point in VASP, with Bader's charges by critic2 (102 atoms): 142 s on 32 vCPUs (AMD EPYC).", "single points in VASP (r²SCAN, HSE06), 2 runs (97 to 102 atoms): 864 to 933 s each on 32 vCPUs (AMD EPYC).", "single points of a free atom or molecule in VASP, in several spin states (r²SCAN, HSE06) (5 atoms): 212 s on 16 vCPUs (Intel Xeon)."]}